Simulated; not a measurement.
{"formula": "Bi3InTe4", "space_group": "I4/mmm", "property": "band gap", "method": {"name": "HSE06, without phonons or spin–orbit coupling, but for the values that name the coupling", "program": "dft", "known_error": "In our tests HSE06 closed several narrow gaps, of up to 0.3 eV, and an optical one of 0.75 eV. A zero can also be false where the real crystal has a lower symmetry."}, "notes": ["The calculation keeps the crystal's symmetry, so it could miss a gap that needs orbitals or charges to order, or atoms to pair."], "values": {"band_gap_eV": 0.0, "band_gap_with_spin_orbit_eV": 0.0}, "structure": {"cell": {"a": 6.448, "c": 12.633}, "sites": [["Bi", "2a", 0, 0, 0], ["Bi", "4d", 0, 0.5, 0.25], ["In", "2b", 0, 0, 0.5], ["Te", "4c", 0, 0.5, 0], ["Te", "4e", 0, 0, 0.2476]], "relaxed_in": "r²SCAN+rVV10", "starting_structure": "a calculated one from the Alexandria database"}, "ground_state": {"method": "r²SCAN+rVV10", "program": "dft", "energy_above_hull_meV_per_atom": 108, "band_gap_eV": 0.0, "band_gap_with_spin_orbit_eV": 0.0, "magnetic_order": "none"}, "notes_on_the_results": {"notes": ["When HSE06 is made self-consistent with spin–orbit coupling, there is still no gap.", "The remaining notes are on the crystal's structure and ground state.", "The crystal's relaxation began in space group Pmmn with 16 atoms in the primitive cell, and ended within 0.03 Å of the higher symmetry of space group I4/mmm.", "Another structure of this formula, one from the Materials Project in space group Pm, lies 79 meV per atom below the crystal."]}, "run_times": {"this_property": ["HSE06 single point with band energies (8 atoms, 75 k-points, bands at 9 k-points): 28 s on 16 vCPUs (Intel Xeon).", "r²SCAN+SOC single point with band energies (8 atoms, 5×5×5 k-mesh, with a search for the band edges over many further k-points): 22 s on 16 vCPUs (Intel Xeon).", "HSE06+SOC single point with band energies (8 atoms, 75 k-points, bands at 4 k-points): 71 s on 32 vCPUs (AMD EPYC).", "r²SCAN single point, 2 runs (8 atoms): 5 s (32 k-points) and 13 s (392 k-points) on 4 vCPUs (AMD EPYC).", "r²SCAN single point with band energies (8 atoms, 200 k-points, bands at 90 k-points): 9 s on 16 vCPUs (Intel Xeon).", "Together these used 55 vCPU-minutes."]}}